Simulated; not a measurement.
{"formula": "Fr2TlFeO4", "space_group": "I-4", "property": "band gap", "method": {"name": "HSE06, without phonons or spin–orbit coupling, but for the values that name the coupling", "program": "dft", "known_error": "In our tests on 44 magnetic insulators of 3d metals, HSE06 missed the measured gap, mostly an edge of absorption, by 0.7 eV on average, and was usually too wide."}, "notes": ["Whether the gap is direct is judged in the zone of the magnetic cell, which is twice as large as the crystal's primitive cell and folds its bands.", "Excitations within a partly filled d shell can absorb light far below this gap.", "That is with the moments along c, and is only an estimate, since a magnet's band edges may be other states in the two methods.", "The remaining notes are on the crystal's structure and ground state.", "Nearly all the compounds of Fr from which the hull is built are copies of like elements' compounds, so a missing competing phase is likelier than usual.", "r²SCAN+U can choose the wrong magnetic order, or give one to a crystal that really has none."], "structure": {"cell": {"a": 6.358, "c": 8.384}, "sites": [["Fr", "2a", 0, 0, 0], ["Fr", "2c", 0, 0.5, 0.25], ["Tl", "2b", 0, 0, 0.5], ["Fe", "2d", 0, 0.5, 0.75], ["O", "8g", 0.1063, 0.2729, 0.6305]], "relaxed_in": "r²SCAN+U (U = 2.5 eV on Fe)", "starting_structure": "a guess, made by putting other elements into another crystal's structure, with its cell estimated from like compounds, by learned potentials and a fit to DFT's volumes"}, "values": {"band_gap_eV": 2.58, "gap_type": "indirect", "least_direct_gap_eV": 2.7, "band_gap_with_spin_orbit_eV": 2.58, "sizes_of_the_largest_moments_within_atomic_spheres_μB": {"Fe": 3.78, "O": 0.13}}, "ground_state": {"method": "r²SCAN+U", "program": "dft", "energy_above_hull_meV_per_atom": 32, "band_gap_eV": 1.68, "band_gap_with_spin_orbit_eV": 1.68, "magnetic_order": "antiferromagnetic"}, "notes_on_the_results": {"notes": ["Spin–orbit coupling doesn't change the gap in r²SCAN+U on this structure, and so is taken not to change HSE06's."]}, "run_times": {"this_property": ["HSE06 single point with band energies (16 atoms, 18 k-points, bands at 4 k-points, spin-polarised): 30 s on 32 vCPUs (Intel Xeon)."]}}